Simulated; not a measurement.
{"formula": "ScMnC2", "space_group": "P6_3/mmc", "property": "electric field gradients and quadrupole couplings", "method": {"name": "r²SCAN", "program": "dft", "known_error": "In our tests on 74 crystals, none a known magnet or with a U, 83 quadrupole couplings lay typically 10% from the measured ones, but small ones can be far off, and in four salts with nearly degenerate d orbitals Fe's Mössbauer splittings were mostly 1.6 to 3 times too large."}, "notes": ["The gradients are for atoms at rest. Vzz is the tensor's principal value of largest size. A coupling is the size of eQVzz/h, for the isotope's tabulated quadrupole moment Q (Stone, IAEA, INDC(NDS)-0833, 2021).", "The gradients are those of the magnetic state, whose order, uneven filling of the orbitals or slight distortion can give a site a gradient or an asymmetry that the structure's symmetry forbids. Where it makes a site's atoms differ, the largest is given. An NQR line leaves out the hyperfine field of that order, which would split it.", "The remaining notes are on the crystal's structure and ground state.", "A non-collinear magnetic order, of which none was calculated, may be lower.", "r²SCAN can give a metal moments that are too large, or that the real one lacks, and can choose the wrong order."], "caution": "Some of these results are doubtful; see the notes after them.", "values": {"sites": {"Sc": {"Vzz_1e21_V_per_m2": -0.28, "asymmetry": 0.65, "Vzz_axis": "towards a neighbouring C", "isotope": "45Sc", "quadrupole_coupling_size_MHz": 1.48, "highest_NQR_line_MHz": 0.303}, "Mn": {"Vzz_1e21_V_per_m2": 0.81, "asymmetry": 0.45, "isotope": "55Mn", "quadrupole_coupling_size_MHz": 6.48, "highest_NQR_line_MHz": 1.87}, "C": {"Vzz_1e21_V_per_m2": -0.43, "asymmetry": 0.09}}}, "structure": {"cell": {"a": 3.336, "c": 8.828}, "sites": [["Sc", "2a", 0, 0, 0], ["Mn", "2c", "1/3", "2/3", 0.25], ["C", "4f", "1/3", "2/3", 0.6658]], "relaxed_in": "r²SCAN", "starting_structure": "a calculated one from the Open Quantum Materials Database"}, "ground_state": {"method": "r²SCAN", "program": "dft", "energy_above_hull_meV_per_atom": 6, "magnetic_order": "antiferromagnetic"}, "notes_on_the_results": {"notes": ["At Mn and C, a coarser mesh of k-points may change the gradient by up to a quarter, or by 0.04 × 10²¹ V/m² where it is small.", "The remaining notes are on the crystal's structure and ground state.", "In its magnetic order, a distortion strains the crystal by up to 0.8% and shifts atoms by up to 0.02 Å, which is averaged out in the structure that is given."]}, "run_times": {"this_property": ["r²SCAN single point with electric field gradients, 2 runs (16 atoms, spin-polarised): 23 s (480 k-points) and 43 s (1,040 k-points) on 16 vCPUs (AMD EPYC)."]}}